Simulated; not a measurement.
{"fragment": "Mo(CO)3", "formula": "MoC3O3", "face": "Mo(110)", "about": "Part of a network of reactions for the thermal atomic layer deposition of Mo on itself. The slab was cut from the crystal at rev-vdW-DF2's lattice (a = 3.149 Å), and is 6.7 Å thick, with its lowest 50% of atoms held. In rev-vdW-DF2's tests of this slab with Cl, CO and an adatom, a finer k-mesh than the energies' moved an energy of adsorption by up to 0.03 eV (1.5%), a wider cell (where the site was the same) by 0.02 eV (0.8%), and more held layers by 0.02 eV (0.9%), where the percentages are of those energies' mean size. ", "method": "Plane-wave PAW DFT. rev-vdW-DF2 made the structures and vibrations, from starts that learned potentials proposed, and r²SCAN+rVV10, optB88-vdW and RPBE are single points on those structures. optB88-vdW is close kin to rev-vdW-DF2, so their agreement shows little, and RPBE has no dispersion, so it binds large fragments too weakly. A star marks what is adsorbed. Each fragment is alone in its cell on a clean face, where a film that grows is crowded and rough. Energies are electronic, with no zero-point energy unless they say so. The slab is Mo64, with its lowest 32 atoms held, in a cell of 1.12 nm² by 22.5 Å, with a dipole correction. Its k-mesh is 2×2 shifted for structures and 3×3 for energies, which are extrapolated from a Gaussian smearing of 0.2 eV. Each energy had a search for lower electronic states. rev-vdW-DF2's also tested for a magnet, and the other methods have spin only where it found one. Free molecules and solids were relaxed in rev-vdW-DF2 too, in cells and meshes of their own, and each method has one cutoff for them and the slab. Atoms count as bonded within 1.22 times the sum of their covalent radii plus 0.1 Å, and hollows of different stacking aren't told apart. Wavenumbers are with the slab held still, so by the reduced mass the stretch of a bond to one of its atoms is too low, by up to about half where that atom is much the lighter.", "search": "The learned potential PET-MAD relaxed 64 starts, which were made by docking it at random sites. It then tried 32 changes to the lowest. Another learned potential relaxed 96 more starts. DFT relaxed 5 of the proposed structures.", "known_errors": ["Against 9 binding energies of H, O and small molecules on Ru, Rh and Ir, derived from measurements, the mean absolute error was 0.33 eV (29% of the mean size) in rev-vdW-DF2, 0.49 (43%) in r²SCAN+rVV10, 0.33 (29%) in optB88-vdW and 0.29 (25%) in RPBE. In rev-vdW-DF2, all of them were too strong. RPBE's error is mostly that of NH₃ and two alkanes, which it binds too weakly or not at all. In rev-vdW-DF2, 7 differences between them of over 0.2 eV (0.61 on average) were 25% off, and 100% had the right sign. So rev-vdW-DF2 missed our pass mark (0.2 eV and 25%, with differences under 50% off and 85% right in sign). Trends between faces are barely tested. No measured case had a halogen, a precursor or a large ligand, or was on Mo or a compound.", "In all 26 whole reactions that were checked against tabulated enthalpies (of metal halides, carbonyls and RuO₄), all four methods put the way from the gaseous precursor to the film too far uphill, by a mean 1.6 to 1.9 eV a molecule (47% to 57% of the mean size). Their spread doesn't show this error, and how it's shared among the steps is unknown.", "A random 75 early fragments were searched again, about three times as hard and from another seed. In rev-vdW-DF2 that found a state over 0.1 eV lower (3% of a mean formation energy) in 6 of them, by at most 0.8 eV. The larger ones among them had had about 50 to 65 starts on PET-MAD, where later ones have 112."], "first_starts_that_became_something_else_on_PET-MAD": {"Mo(CO)2* + CO*": 10}, "formation_energy_eV": {"reaction": "Mo(solid) + 3 CH4(g) + 3 H2O(g) → Mo(CO)3* + 9 H2(g)", "rev-vdW-DF2": 2.4, "r²SCAN+rVV10": 2.81, "optB88-vdW": 2.27, "RPBE": 4.09, "range": "1.82 eV, 63% of their mean size (0.54 eV without RPBE)", "signs": "agree"}, "in_rev-vdW-DF2": {"bonded": "Mo to 4 Mo; C to 3 Mo (×3); O to 1 Mo; O to 2 Mo", "bonds_to_the_slab_Å": {"Mo1–Mo(s)": [2.57, 2.58, 2.92, 3.04], "C2–Mo(s)": [2.12, 2.27, 2.29], "O3–Mo(s)": [2.09], "C4–Mo(s)": [2.03, 2.35, 2.54], "C6–Mo(s)": [2.16, 2.27, 2.49], "O7–Mo(s)": [2.14, 2.54]}, "own_bonds_Å": {"Mo1–C2": 2.12, "C2–O3": 1.31, "Mo1–C4": 2.48, "Mo1–O5": 2.11, "C4–O5": 1.27, "Mo1–C6": 2.06, "C6–O7": 1.34}, "bader_charge_e": -2.53, "bader_charges_e": {"Mo1": 0.94, "C2": -0.12, "O3": -1.05, "C4": 0.08, "O5": -1.11, "C6": -0.2, "O7": -1.08}, "work_function_eV": {"clean": 4.84, "with_it": 4.9}, "d_band_centre_of_the_bonded_atoms_when_clean_eV": -0.21, "largest_move_of_a_slab_atom_Å": 0.19, "wavenumbers_cm-1": "108 115 135 156 171 210 251 284 300 313 338 369 383 398 408 427 484 494 1108 1160 1316", "poses_and_their_eV_above_it_on_the_structures_mesh": [["Mo to 4 Mo; C to 3 Mo (×3); O to 1 Mo; O to 2 Mo", 0.0], ["Mo to 4 Mo; C to 3 Mo (×3); O to 2 Mo; O to 1 Mo", 0.08], ["Mo to 4 Mo; C to 3 Mo (×3); O to 1 Mo (×2)", 0.09], ["Mo to 3 Mo; C to 3 Mo (×3); O to 1 Mo; O to 2 Mo", 0.46]], "structure_Å": "Mo1 0.00 0.00 2.01; C2 0.49 -2.01 1.54; O3 0.24 -3.14 2.16; C4 2.37 0.67 1.66; O5 1.89 0.44 2.82; C6 -2.02 -0.03 1.60; O7 -3.34 0.01 1.85; Mo(s) 1.82 -1.25 0.09; Mo(s) 0.86 1.39 0.01; Mo(s) -0.98 -1.23 -0.02; Mo(s) -1.80 1.44 0.03; Mo(s) -0.01 -3.76 0.18; Mo(s) 3.57 1.29 0.16; Mo(s) -3.61 -1.20 0.10; Mo(s) -4.59 1.36 0.10"}, "run_times": ["a search for a fragment's poses with the learned potential PET-MAD (71 atoms): 221 s on 16 vCPUs (AMD EPYC).", "relaxations with a learned potential, and not DFT (71 atoms): 23 s on one shared H100.", "rev-vdW-DF2 relaxation of a slab, 6 runs (64 to 71 atoms): 29 to 144 s each on 16 vCPUs (AMD EPYC).", "rev-vdW-DF2 single point on a slab, with a search for lower electronic states, 3 runs (64 to 71 atoms): 19 to 254 s each on 16 vCPUs (AMD EPYC).", "r²SCAN+rVV10 single point on a slab, with a search for lower electronic states, 2 runs (64 to 71 atoms): 123 to 144 s each on 16 vCPUs (AMD EPYC).", "optB88-vdW single point on a slab, with a search for lower electronic states, 2 runs (64 to 71 atoms): 37 to 42 s each on 16 vCPUs (AMD EPYC).", "RPBE single point on a slab, with a search for lower electronic states, 2 runs (64 to 71 atoms): 32 to 37 s each on 16 vCPUs (AMD EPYC).", "rev-vdW-DF2 force constants of an adsorbate by finite differences in the DFT code, 2 runs (71 atoms): 250 to 272 s each on 16 vCPUs (AMD EPYC)."]}